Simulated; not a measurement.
{"material": "SrMgIn3", "space_group": "I-4m2 (119)", "method": "Plane-wave PAW DFT in our DFT code, on a perfect, fully ordered crystal, which may really be disordered, or stable only at another pressure or temperature. The main method, r²SCAN, relaxed it at 0 K within its space group, and searched its primitive cell for a lower electronic or magnetic state. Its Fermi surface is in r²SCAN, PBEsol, LAK (the meta-GGA of Lebeda, Aschebrock and Kümmel), HSE06 and r²SCAN with spin–orbit coupling, all from that structure and any moments, with no further search. Spin–orbit coupling is left out unless it's named. The interpolated bands were cut into sheets at a row of energies, for a thermal mean at 295 K, and Chambers's formula was summed over the electrons' semiclassical orbits on them, without magnetic breakdown. Except in any section on phonons, the scattering isn't calculated. Every state is assumed to have either the same mean free path λ or the same relaxation time, whose size then cancels from the weak-field Hall coefficient.", "definitions": "The Hall tensor R is that of E = (R B) × J, and is negative for electrons. Its mean is a third of its trace. The Hall density is 1/|eR|, from that mean, and counts the carriers only for a single round pocket. ρλ is the resistivity times an equal path, and its mean is that of the mean conductivity. The Hall mobility is the size of the mean R over the mean resistivity, so in an anisotropic metal it mixes directions. It's left out where the anisotropy is extreme, or puts it above the mobility for every choice of axes. The ballistic conductance is per area of the named plane. x lies along a, y in the plane of a and b, and z at right angles to both.", "tests": "Our tests, as shares of a Hall tensor's largest component (or of 0.5e-10 m³/C, if that is more), for assumed scattering: in the main method, finer meshes and sheets moved about 4,000 metals' tensors at 0 K by a median 0.3%, about one in 100 by over 10%, and the worst by 56%. Our own sum over the triangles stands in for the orbits where the usual sheets failed, where ρλ differs over tenfold between directions, or where the tensors at 0 and 295 K lie very far apart. In PBEsol, VASP with BoltzTraP2 repeated 131 cells of up to 8 atoms within a median 2.5% for equal paths and 5% for equal times, though a tenth were over about 20% off, and the worst 73%. The finer settings moved the mean transverse magnetoresistance at 100 T nm by a median 0.3% of itself and up to 20%, where it's over 0.001%. HSE06's k-mesh is twice as coarse as the others', and neither it nor the phonons' meshes were tested.", "lab_check": "Our Hall coefficients missed their lab check, which was fixed beforehand for equal paths. In 15 nonmagnetic compounds at room temperature, two of them silicides and none an aluminide, the main method's differed from the measured ones by a median 59%, with one sign wrong, and 5 of 14 elements' signs were wrong too. For equal times the compounds' differed by 57%, with no sign wrong. With the phonons' own scattering they differed by 39%, with no sign wrong, in the 14 that gave a value. Most of the measurements are of films or were read off figures, and three doubtful ones were left out. Other studies of three of our worst misses, which we looked for only afterwards, differ from those used by up to tenfold and lie nearer to ours, so these figures may overstate our errors up to twofold.", "doubts": ["Some of these results are doubtful; see the notes after them."], "with_the_phonons'_scattering": "Its phonons weren't calculated, so its stability is unchecked too.", "Hall_coefficient_at_295_K_for_assumed_scattering_1e-10_m3_C": {"r²SCAN": {"equal_mean_free_paths": {"field along a": 0.258, "field along c": -0.465, "mean": 0.017}, "equal_relaxation_times": {"field along a": 0.788, "field along c": -0.465, "mean": 0.37}}, "PBEsol": {"equal_mean_free_paths": {"field along a": 1.03, "field along c": -2.12, "mean": -0.02}, "equal_relaxation_times": {"field along a": 1.54, "field along c": -1.24, "mean": 0.616}}, "LAK": {"equal_mean_free_paths": {"field along a": -1.44, "field along c": -0.532, "mean": -1.13}, "equal_relaxation_times": {"field along a": -0.693, "field along c": -0.6, "mean": -0.662}}, "HSE06": {"equal_mean_free_paths": {"field along a": -0.836, "field along c": -0.629, "mean": -0.767}, "equal_relaxation_times": {"field along a": -0.174, "field along c": -0.46, "mean": -0.269}}, "r²SCAN with spin–orbit coupling": {"equal_mean_free_paths": {"field along a": 0.258, "field along c": -0.419, "mean": 0.032}, "equal_relaxation_times": {"field along a": 0.853, "field along c": -0.471, "mean": 0.411}}}, "its_mean_for_equal_paths": {"sign": "It's within 0.05e-10 m³/C of zero in at least one method, so its sign is unsure.", "range_across_methods_1e-10_m3_C": 1.16, "as_percent_of_their_mean_size": 300.0}, "from_that_mean": {"LAK": {"sign": "as of electrons", "Hall_density_1e22_per_cm3": 5.5, "Hall_density_per_atom": 1.54, "Hall_mobility_for_each_nm_of_path_cm2_V_s": 0.444}, "HSE06": {"sign": "as of electrons", "Hall_density_1e22_per_cm3": 8.14, "Hall_density_per_atom": 2.28, "Hall_mobility_for_each_nm_of_path_cm2_V_s": 0.303}}, "by_band_in_r²SCAN_for_equal_paths": {"about": "The bands near the Fermi level, upwards in energy, but for those with next to no part. Two that a screw axis sticks together on a face of the zone count as one.", "bands": [{"percent_of_the_conductivity": 33.1, "part_of_the_mean_Hall_coefficient_1e-10_m3_C": 2.74}, {"percent_of_the_conductivity": 66.8, "part_of_the_mean_Hall_coefficient_1e-10_m3_C": -2.6}, {"percent_of_the_conductivity": 0.1, "part_of_the_mean_Hall_coefficient_1e-10_m3_C": -0.116}]}, "magnetoresistance": {"about": "The rise of the resistivity in a field, in % and to no finer than 0.001, for equal paths. It depends only on the field times the path. A mean is over fields and currents along x, y and z. These values have no lab check.", "transverse_mean": {"r²SCAN": {"100 T nm": 1.0, "1000 T nm": 33.0}, "PBEsol": {"100 T nm": 1.1, "1000 T nm": 38.0}, "LAK": {"100 T nm": 0.94, "1000 T nm": 31.0}, "HSE06": {"100 T nm": 1.0, "1000 T nm": 32.0}, "r²SCAN with spin–orbit coupling": {"100 T nm": 1.0, "1000 T nm": 33.0}}, "longitudinal_mean": {"r²SCAN": {"100 T nm": 0.28, "1000 T nm": 9.0}, "PBEsol": {"100 T nm": 0.27, "1000 T nm": 8.6}, "LAK": {"100 T nm": 0.32, "1000 T nm": 9.3}, "HSE06": {"100 T nm": 0.29, "1000 T nm": 9.0}, "r²SCAN with spin–orbit coupling": {"100 T nm": 0.29, "1000 T nm": 9.1}}, "in_r²SCAN_at_100_T_nm": {"field along x": {"current along x": 0.22, "current along y": 0.39, "current along z": 1.9}, "field along y": {"current along x": 0.39, "current along y": 0.23, "current along z": 1.9}, "field along z": {"current along x": 0.8, "current along y": 0.8, "current along z": 0.4}}}, "Fermi_surface": {"r²SCAN": {"rho_lambda_1e-16_ohm_m2": {"along a": 20.8, "along c": 45.3, "mean": 25.4}, "mean_speed_1e5_m_s": 9.42, "ballistic_conductance_1e15_S_m2": {"(001)": 0.217, "(100)": 0.322, "(110)": 0.352, "(101)": 0.312, "(111)": 0.343}}, "PBEsol": {"rho_lambda_1e-16_ohm_m2": {"along a": 20.1, "along c": 39.2, "mean": 24.0}, "mean_speed_1e5_m_s": 8.73, "ballistic_conductance_1e15_S_m2": {"(001)": 0.237, "(100)": 0.335, "(110)": 0.366, "(101)": 0.327, "(111)": 0.357}}, "LAK": {"rho_lambda_1e-16_ohm_m2": {"along a": 20.5, "along c": 51.0, "mean": 25.6}, "mean_speed_1e5_m_s": 9.6, "ballistic_conductance_1e15_S_m2": {"(001)": 0.204, "(100)": 0.326, "(110)": 0.353, "(101)": 0.314, "(111)": 0.343}}, "HSE06": {"rho_lambda_1e-16_ohm_m2": {"along a": 20.4, "along c": 49.3, "mean": 25.3}, "mean_speed_1e5_m_s": 10.3, "ballistic_conductance_1e15_S_m2": {"(001)": 0.208, "(100)": 0.325, "(110)": 0.357, "(101)": 0.314, "(111)": 0.347}}, "r²SCAN with spin–orbit coupling": {"rho_lambda_1e-16_ohm_m2": {"along a": 20.9, "along c": 45.6, "mean": 25.5}, "mean_speed_1e5_m_s": 9.35, "ballistic_conductance_1e15_S_m2": {"(001)": 0.215, "(100)": 0.321, "(110)": 0.35, "(101)": 0.311, "(111)": 0.34}}}, "at_0_K": {"Hall_coefficient_1e-10_m3_C": {"r²SCAN": {"equal_mean_free_paths": {"field along a": 0.289, "field along c": -0.494, "mean": 0.028}, "equal_relaxation_times": {"field along a": 0.778, "field along c": -0.473, "mean": 0.361}}}, "largest_change_of_a_component_with_finer_meshes_and_sheets_in_r²SCAN": {"equal_mean_free_paths": {"1e-10_m3_C": 0.001, "percent_of_the_largest_component": 0.3}, "equal_relaxation_times": {"1e-10_m3_C": 0.004, "percent_of_the_largest_component": 0.5}}}, "copper_calculated_likewise": {"Hall_coefficient_at_295_K_1e-10_m3_C": {"with_the_phonons'_scattering": {"r²SCAN": -0.399, "PBEsol": -0.389, "RPBE": -0.477}, "equal_mean_free_paths": {"r²SCAN": -0.357, "PBEsol": -0.358, "LAK": -0.35, "HSE06": -0.375}, "equal_relaxation_times": {"r²SCAN": -0.452, "PBEsol": -0.453, "LAK": -0.444, "HSE06": -0.472}}, "transverse_magnetoresistance_at_100_T_nm_percent": {"r²SCAN": 0.027, "PBEsol": 0.027, "LAK": 0.027, "HSE06": 0.028}}, "structure_in_r²SCAN": {"conventional_cell": {"lengths_A": [4.7, 4.7, 12.6603], "angles_deg": [90.0, 90.0, 90.0]}, "primitive_vectors_A": [[-2.35, 2.35, 6.3301], [2.35, -2.35, 6.3301], [2.35, 2.35, -6.3301]], "fractional_sites": [["Sr", 0.0, 0.0, 0.0], ["Mg", 0.75, 0.25, 0.5], ["In", 0.25, 0.75, 0.5], ["In", 0.3889, 0.3889, 0.0], ["In", 0.6111, 0.6111, 0.0]]}, "notes_on_the_results": {"doubts": ["In r²SCAN its bands' parts of the mean Hall coefficient for equal paths nearly cancel, so unequal scattering could change even its sign.", "In r²SCAN its ρλ differs 2.2-fold between directions, so a polycrystal's Hall coefficient can lie far from this mean."]}, "run_times": ["r²SCAN relaxation of the crystal, with a search for lower electronic states, in our DFT code (5 atoms): 335 s on 32 vCPUs (AMD EPYC).", "r²SCAN Fermi sheets at 295 K, with their orbits in a magnetic field, in our DFT code (5 atoms): 103 s on 16 vCPUs (Intel Xeon).", "r²SCAN Fermi sheets at 0 K, with their orbits in a magnetic field, in our DFT code, 2 runs (5 atoms): 15 to 68 s each on 16 vCPUs (AMD EPYC).", "PBEsol Fermi sheets at 295 K, with their orbits in a magnetic field, in our DFT code (5 atoms): 35 s on 16 vCPUs (AMD EPYC).", "LAK Fermi sheets at 295 K, with their orbits in a magnetic field, in our DFT code (5 atoms): 66 s on 16 vCPUs (Intel Xeon).", "HSE06 Fermi sheets at 295 K, with their orbits in a magnetic field, in our DFT code (5 atoms): 66 s on 16 vCPUs (AMD EPYC).", "r²SCAN with spin–orbit coupling Fermi sheets at 295 K, with their orbits in a magnetic field, in our DFT code (5 atoms): 111 s on 16 vCPUs (AMD EPYC)."]}